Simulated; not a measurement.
{"material": "amorphous SiO₂/largely crystalline HfO₂ with an oxide layer of 50% Ag and 50% Sn", "family": "dipole layers between amorphous silica and largely crystalline hafnia", "design": {"dopant": "Ag", "codopant": "Sn", "share": 50}, "added_cations_1e14_per_cm2": {"Ag": 3.63, "Sn": 3.63}, "method": "Learned potentials made this structure. NEP89 quenched the two films, and PET-MAD relaxed them, and then, with every mass set to 25 u, melted the middle of the stack at 5000 K, held it at 3200 K for 4.5 ps, cooled it to 1400 K in 9 ps and then to 100 K, and relaxed it. r²SCAN at 500 eV (PAW, Γ point, dipole correction) then relaxed it for up to 12 steps, towards 0.12 eV/Å. Atoms tagged 0 stayed where the potentials put them, and those tagged 2 moved as one body. The undoped stacks' and crystalline oxides' values were calculated beforehand in the DFT code, with the same PAW files. A threshold shift is the vacuum step of a blank, which is the same stack with a layer of HfO₂, less this stack's.", "check_against_measurements": "This method missed its check: for six elements, differences between mean shifts were 0.32 V off, where 0.25 was allowed and predicting no change gives 0.44. That supports a large change's direction, and not its size. The other quantities are unchecked. No measured shift was compared for Ag. No measured shift was compared for Sn.", "limits": "There is no silicon channel, gate metal or fixed charge, and the layer was put at the interface by hand. The potentials have no explicit long-range electrostatics. PET-MAD's energies favour large dipoles more than r²SCAN's do, so it probably exaggerates differences between layers. The slab's free faces can set its gap. The melt's height is fixed by an assumed volume for each oxide, which the added thickness mostly repeats.", "note": "This is one small glass. Its step scatters from glass to glass by 0.6 to 1.2 V, depending on the layer, so only the mean of many is a prediction. A state's shares are as the DFT code divides it among the atoms, and another division would give other shares.", "zero_of_the_shifts": "The blank only adds HfO₂ to HfO₂, which should shift nothing, yet its vacuum step lies 0.26 ± 0.05 V from that of the stack with no layer, for an unknown cause. So the zero of these shifts is unsure by about that much, and those from the blank were mostly more negative than the measured ones.", "threshold_shift_of_all_cells_V": {"mean": -0.548, "standard_error": 0.089, "cells": 108, "mean_from_the_stack_with_no_layer": -0.274}, "r2SCAN": {"vacuum_step_hafnia_less_silica_eV": -0.807, "slab_gap_eV": 2.326, "highest_filled_state_shares": {"Si": 0.0, "O": 0.4, "Hf": 0.02, "Ag": 0.57, "Sn": 0.0}, "lowest_empty_state_shares": {"Si": 0.05, "O": 0.54, "Hf": 0.03, "Ag": 0.2, "Sn": 0.19}, "threshold_shift_V": -0.794, "largest_force_left_eV_per_angstrom": 0.07, "dopants": {"Ag": {"effective_coordination_number": 4.15, "oxygen_bond_angstrom": 2.407, "share_of_its_oxygens_on_Si": 0.59, "share_of_its_oxygens_on_Hf": 0.53}, "Sn": {"effective_coordination_number": 4.64, "oxygen_bond_angstrom": 2.013, "share_of_its_oxygens_on_Si": 0.56, "share_of_its_oxygens_on_Hf": 0.31}}, "Si_O_Si_bridges": 42, "oxygens_on_one_Si": 12, "O_O_bonds": 0}, "structure_from_the_learned_potentials": {"cell_angstrom": [10.5, 10.5, 29.0], "elements": "Si Si Si Si O Si O O O O O O O O Si O Si O O O O Si Si O Si O Si Si O Si O Si O O Si O O Si Si O Si O O O Si O Si O O O O O O O O Si O O O Si O O O O O O Si O O O Si O O O O Hf Hf Hf O O Hf O Hf O Hf O O Hf O O Hf Hf O O Hf Hf O O Hf Hf O O O O Hf O O Hf O Hf O O Hf O O O O O O O Hf O O O O Hf Hf O O O O O Hf Hf O O O O O O O O Hf Hf O Ag O Ag O O Ag Sn Ag Sn Sn O O O O O Sn O", "tags": "101101010100101010011001100100000010100100011100110111110010110101011110122222222111122111122121111111221112212121212212111211212211122212122222111111111111111111", "positions_angstrom": [[5.385, 1.022, 13.89], [0.029, 0.477, 6.306], [4.23, 1.239, 11.011], [1.379, 1.057, 9.94], [0.359, 4.674, 5.667], [8.978, 1.649, 10.528], [9.82, 3.483, 7.689], [8.41, 1.659, 12.041], [0.684, 6.24, 7.877], [6.716, 1.844, 14.071], [0.181, 1.954, 5.655], [3.672, 9.9, 7.958], [10.248, 7.656, 9.997], [10.15, 7.222, 5.678], [4.326, 3.906, 9.618], [7.643, 7.976, 5.756], [10.353, 6.15, 9.309], [6.54, 6.491, 7.554], [8.519, 3.264, 5.386], [4.772, 10.399, 10.289], [2.672, 9.931, 13.741], [5.299, 6.483, 8.566], [2.772, 0.63, 7.357], [4.659, 1.44, 12.531], [7.988, 2.544, 13.343], [7.267, 3.893, 7.608], [9.726, 9.904, 8.827], [3.988, 5.342, 14.724], [4.418, 3.445, 8.057], [9.18, 8.419, 6.183], [9.658, 9.838, 5.507], [4.358, 3.107, 6.487], [4.987, 6.878, 5.475], [2.139, 1.494, 8.585], [2.414, 7.794, 16.003], [1.559, 10.446, 6.515], [3.683, 8.866, 15.881], [0.732, 6.16, 6.247], [6.57, 6.749, 5.966], [5.177, 7.976, 9.214], [3.713, 6.039, 6.138], [9.44, 8.628, 7.802], [3.912, 6.239, 7.742], [4.886, 2.545, 10.315], [4.099, 9.196, 9.399], [0.475, 3.818, 16.194], [8.556, 4.02, 8.563], [9.779, 0.637, 7.751], [5.379, 9.868, 13.95], [0.418, 9.452, 12.643], [2.232, 6.563, 5.745], [0.122, 1.891, 10.524], [5.388, 5.245, 9.685], [9.163, 2.461, 14.499], [8.347, 2.959, 9.79], [1.095, 9.634, 14.111], [7.074, 5.351, 5.315], [8.817, 5.601, 8.886], [1.899, 6.952, 12.357], [9.993, 3.36, 6.078], [0.5, 5.201, 10.422], [2.56, 1.128, 11.059], [3.708, 4.437, 5.79], [0.702, 10.038, 9.66], [3.584, 1.677, 6.398], [4.178, 4.27, 15.957], [7.146, 3.866, 5.984], [3.014, 4.324, 10.425], [2.842, 8.606, 10.178], [8.711, 0.131, 9.915], [3.941, 9.947, 14.738], [5.812, 2.971, 5.754], [9.506, 5.179, 18.203], [0.745, 6.57, 23.632], [7.749, 6.57, 23.625], [4.248, 10.451, 22.154], [5.998, 2.616, 23.255], [7.748, 10.453, 22.156], [5.998, 4.086, 21.862], [9.5, 6.615, 21.669], [9.497, 2.615, 23.261], [8.931, 6.326, 14.633], [7.842, 9.181, 17.523], [7.567, 7.905, 19.302], [0.719, 9.285, 18.427], [5.999, 6.614, 21.669], [9.498, 4.087, 21.871], [4.286, 4.294, 17.982], [0.506, 0.423, 14.91], [4.24, 5.283, 19.958], [9.478, 1.17, 16.125], [7.748, 5.201, 22.152], [7.744, 3.763, 23.682], [0.803, 7.903, 19.864], [0.748, 5.203, 22.157], [7.668, 4.075, 18.27], [6.405, 0.012, 18.01], [2.033, 7.85, 17.575], [0.842, 4.198, 18.206], [2.37, 1.355, 19.473], [2.835, 2.903, 18.298], [7.829, 4.419, 16.161], [2.494, 1.367, 21.672], [2.497, 9.339, 21.871], [9.381, 1.474, 19.525], [0.682, 0.133, 20.057], [2.482, 5.396, 18.003], [0.746, 10.453, 22.157], [6.0, 1.364, 21.672], [5.961, 6.756, 19.567], [2.494, 6.618, 21.674], [0.591, 2.622, 19.426], [4.248, 5.202, 22.153], [5.462, 6.006, 14.452], [4.25, 6.568, 23.627], [8.914, 2.467, 17.63], [9.497, 9.338, 21.866], [4.249, 3.761, 23.68], [4.254, 0.66, 19.996], [5.999, 9.336, 21.865], [6.184, 1.3, 19.512], [5.764, 2.937, 18.337], [7.706, 5.427, 19.997], [0.747, 1.321, 23.632], [7.786, 2.706, 19.829], [9.435, 6.76, 19.49], [2.498, 2.615, 23.258], [2.175, 0.114, 17.954], [7.746, 9.012, 23.682], [0.745, 9.013, 23.683], [9.628, 8.064, 17.898], [0.797, 5.398, 19.988], [2.513, 6.742, 19.522], [2.496, 7.866, 23.259], [4.248, 9.01, 23.681], [0.748, 3.764, 23.685], [7.858, 0.163, 20.08], [7.748, 1.321, 23.631], [4.25, 7.805, 19.441], [4.247, 1.319, 23.626], [2.498, 4.088, 21.868], [9.497, 1.366, 21.675], [5.998, 7.864, 23.255], [9.497, 7.865, 23.255], [2.928, 6.442, 15.347], [2.426, 2.672, 15.532], [8.196, 10.343, 15.853], [1.054, 2.008, 13.16], [9.71, 0.112, 17.929], [0.53, 4.183, 13.222], [6.636, 4.926, 11.596], [1.87, 5.04, 11.963], [4.392, 9.558, 18.033], [1.189, 8.321, 11.187], [7.128, 6.171, 15.513], [3.366, 4.681, 13.375], [4.218, 1.07, 15.104], [6.901, 7.838, 16.479], [6.037, 5.527, 17.921], [1.141, 8.398, 15.177], [9.67, 4.501, 14.762], [7.888, 4.117, 13.13]]}, "structure_after_r2SCAN": {"cell_angstrom": [10.5, 10.5, 29.0], "elements": "Si Si Si Si O Si O O O O O O O O Si O Si O O O O Si Si O Si O Si Si O Si O Si O O Si O O Si Si O Si O O O Si O Si O O O O O O O O Si O O O Si O O O O O O Si O O O Si O O O O Hf Hf Hf O O Hf O Hf O Hf O O Hf O O Hf Hf O O Hf Hf O O Hf Hf O O O O Hf O O Hf O Hf O O Hf O O O O O O O Hf O O O O Hf Hf O O O O O Hf Hf O O O O O O O O Hf Hf O Ag O Ag O O Ag Sn Ag Sn Sn O O O O O Sn O", "tags": "101101010100101010011001100100000010100100011100110111110010110101011110122222222111122111122121111111221112212121212212111211212211122212122222111111111111111111", "positions_angstrom": [[5.571, 0.704, 13.747], [0.029, 0.477, 6.306], [4.261, 1.246, 11.01], [1.38, 1.022, 9.931], [0.359, 4.674, 5.667], [8.952, 1.596, 10.456], [9.82, 3.483, 7.689], [8.268, 1.471, 11.895], [0.684, 6.24, 7.877], [6.85, 1.568, 14.073], [0.181, 1.954, 5.655], [3.672, 9.9, 7.958], [10.258, 7.613, 9.978], [10.15, 7.222, 5.678], [4.338, 3.912, 9.588], [7.643, 7.976, 5.756], [10.343, 6.117, 9.288], [6.54, 6.491, 7.554], [8.519, 3.264, 5.386], [4.811, 10.437, 10.24], [2.942, 9.512, 13.426], [5.299, 6.483, 8.566], [2.772, 0.63, 7.357], [4.742, 1.346, 12.533], [8.051, 2.308, 13.256], [7.267, 3.893, 7.608], [9.726, 9.904, 8.827], [4.162, 4.832, 14.353], [4.418, 3.445, 8.057], [9.18, 8.419, 6.183], [9.658, 9.838, 5.507], [4.358, 3.107, 6.487], [4.987, 6.878, 5.475], [2.139, 1.494, 8.585], [2.717, 7.285, 15.613], [1.559, 10.446, 6.515], [4.07, 8.21, 15.371], [0.732, 6.16, 6.247], [6.57, 6.749, 5.966], [5.215, 7.992, 9.187], [3.713, 6.039, 6.138], [9.44, 8.628, 7.802], [3.912, 6.239, 7.742], [4.888, 2.595, 10.374], [4.148, 9.211, 9.378], [0.744, 3.32, 15.857], [8.556, 4.02, 8.563], [9.779, 0.637, 7.751], [5.64, 9.567, 13.489], [0.542, 9.25, 12.557], [2.232, 6.563, 5.745], [0.097, 1.828, 10.502], [5.362, 5.256, 9.687], [9.383, 2.073, 14.188], [8.346, 2.932, 9.758], [1.391, 9.326, 13.927], [7.074, 5.351, 5.315], [8.817, 5.601, 8.886], [2.083, 6.784, 12.194], [9.993, 3.36, 6.078], [0.462, 5.14, 10.378], [2.582, 1.124, 11.046], [3.708, 4.437, 5.79], [0.712, 10.012, 9.625], [3.584, 1.677, 6.398], [4.389, 3.708, 15.516], [7.146, 3.866, 5.984], [2.916, 4.268, 10.18], [2.898, 8.63, 10.161], [8.669, 0.079, 9.857], [4.261, 9.422, 14.357], [5.812, 2.971, 5.754], [9.81, 4.621, 17.803], [1.058, 5.931, 23.169], [8.061, 5.93, 23.162], [4.561, 9.812, 21.691], [6.31, 1.976, 22.792], [8.06, 9.814, 21.693], [6.31, 3.447, 21.399], [9.812, 5.975, 21.206], [9.809, 1.976, 22.798], [9.114, 5.962, 14.597], [8.146, 8.672, 17.101], [7.884, 7.328, 18.885], [1.019, 8.71, 17.948], [6.311, 5.974, 21.206], [9.811, 3.447, 21.408], [4.578, 3.735, 17.558], [0.933, 0.134, 14.767], [4.582, 4.687, 19.483], [9.702, 0.686, 15.721], [8.061, 4.562, 21.689], [8.056, 3.124, 23.219], [1.089, 7.308, 19.391], [1.06, 4.564, 21.694], [7.959, 3.482, 17.907], [6.724, -0.45, 17.496], [2.422, 7.302, 17.195], [1.151, 3.619, 17.839], [2.682, 0.734, 19.024], [3.172, 2.323, 17.906], [8.063, 3.861, 15.835], [2.807, 0.727, 21.209], [2.809, 8.7, 21.408], [9.688, 0.868, 19.101], [1.002, -0.496, 19.591], [2.781, 4.824, 17.578], [1.058, 9.814, 21.694], [6.312, 0.724, 21.209], [6.265, 6.203, 19.126], [2.806, 5.978, 21.211], [0.91, 1.996, 18.992], [4.56, 4.562, 21.69], [5.644, 5.536, 14.147], [4.562, 5.929, 23.164], [9.201, 1.92, 17.256], [9.809, 8.698, 21.403], [4.561, 3.121, 23.217], [4.568, 0.043, 19.525], [6.311, 8.696, 21.402], [6.484, 0.727, 19.065], [6.072, 2.411, 17.946], [7.967, 4.837, 19.54], [1.06, 0.681, 23.169], [8.094, 2.101, 19.445], [9.73, 6.209, 19.044], [2.81, 1.976, 22.794], [2.49, -0.46, 17.475], [8.059, 8.372, 23.219], [1.057, 8.374, 23.22], [9.917, 7.506, 17.444], [1.122, 4.8, 19.56], [2.813, 6.171, 19.092], [2.809, 7.226, 22.796], [4.561, 8.371, 23.218], [1.06, 3.124, 23.222], [8.16, -0.464, 19.59], [8.06, 0.681, 23.168], [4.554, 7.232, 19.06], [4.559, 0.679, 23.163], [2.81, 3.448, 21.405], [9.809, 0.727, 21.212], [6.31, 7.224, 22.792], [9.809, 7.225, 22.792], [3.048, 5.881, 14.959], [2.68, 1.919, 15.51], [8.541, 9.754, 15.391], [1.362, 1.845, 13.076], [10.023, -0.434, 17.474], [0.65, 3.966, 13.027], [6.381, 4.85, 11.852], [1.912, 4.88, 11.797], [4.772, 8.937, 17.583], [1.272, 8.155, 11.093], [7.264, 5.64, 15.335], [3.574, 4.329, 12.932], [4.486, 0.463, 14.995], [7.028, 7.382, 16.167], [6.318, 5.017, 17.4], [1.431, 8.058, 14.957], [9.862, 4.138, 14.593], [7.971, 3.879, 13.073]]}, "run_times": ["melt and quench of 2 cells with the learned potential PET-MAD, 64 runs (162 atoms): 2,588 to 4,811 s each on 4 vCPUs (AMD EPYC, Intel Xeon).", "r²SCAN relaxation, 127 runs (162 atoms): 123 to 1,212 s each on 16 vCPUs (AMD EPYC, Intel Xeon).", "HSE06 single point, 3 runs (162 atoms): 427 to 565 s each on 16 vCPUs (AMD EPYC)."]}